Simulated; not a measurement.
{"formula": "RbSrNbO4", "space_group": "P2_1/m", "property": "band gap", "method": {"name": "HSE06, without phonons or spin–orbit coupling, but for the values that name the coupling", "program": "dft"}, "notes": ["Coordinates of k are in the reciprocal axes of the conventional cell."], "structure": {"cell": {"a": 6.396, "b": 6.307, "c": 7.616, "beta": 105.61}, "sites": [["Rb", "2e", 0.2042, 0.25, 0.4265], ["Sr", "2e", 0.3038, 0.25, 0.9465], ["Nb", "2e", 0.7713, 0.25, 0.8371], ["O", "2e", 0.9622, 0.25, 0.064], ["O", "2e", 0.9514, 0.25, 0.6834], ["O", "4f", 0.4206, 0.5229, 0.1837]], "relaxed_in": "r²SCAN", "starting_structure": "a calculated one from the Alexandria database"}, "values": {"band_gap_eV": 5.63, "gap_type": "indirect, but nearly direct", "valence_top_at": "zone-boundary point k = (0.5, 0, 0)", "conduction_bottom_at": "Γ", "least_direct_gap_eV": 5.65, "least_direct_gap_at": "Γ", "band_gap_with_spin_orbit_eV": 5.63}, "ground_state": {"method": "r²SCAN", "program": "dft", "energy_above_hull_meV_per_atom": 88, "band_gap_eV": 4.73, "magnetic_order": "none"}, "notes_on_the_results": {"notes": ["Spin–orbit coupling doesn't change the gap in r²SCAN on this structure, and so is taken not to change HSE06's."], "on_the_method": {"known_error": "In our tests on 35 oxides of early transition metals to which it gave over 4 eV, HSE06's gap was always wider than the measured one, mostly an edge of absorption, by 1.0 eV on average."}}, "run_times": {"this_property": ["HSE06 single point with band energies (14 atoms, 3×3×3 k-mesh, bands at 7 k-points): 20 s on 16 vCPUs (Intel Xeon).", "r²SCAN+SOC single point with band energies (14 atoms, 36 k-points, with a search for the band edges over many further k-points): 16 s on 16 vCPUs (Intel Xeon).", "Together these used 9.6 vCPU-minutes.", "Of these, the runs added for a study of the band edges with spin–orbit coupling (methods run: r²SCAN+SOC) used 4.3 vCPU-minutes.", "A calculation may also rest on runs that weren't added for it."]}}